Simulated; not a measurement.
{"formula": "BaO2", "space_group": "I4/mmm", "property": "vacancy", "of": {"defect": "Ba vacancy", "charge": 0}, "method": {"name": "r²SCAN supercell, relaxed in a fixed cell", "program": "dft", "known_error": "In 25 pure metals the vacancy's energy was 0.3 eV from the measured one on average and up to 1.1 eV off, and five vacancies other than O's in compounds with a gap were 0.2 to 1.1 eV too low; no alloy or metallic compound was checked, and of magnetic compounds only two oxides, whose O vacancies were 0.3 and 0.9 eV too high."}, "notes": ["It is in a supercell of 60 atoms that repeats every 10.9 Å.", "In the compound the chemical potential of Ba is at most its element's, and wherever it is lower, the vacancy costs less by as much.", "Only the neutral defect was calculated, though in a crystal with a gap a charged one may cost less.", "The remaining notes are on the crystal's structure and ground state.", "The gap in r²SCAN is typically 20 to 30% too narrow, by our tests."], "caution": "Some of these results are doubtful; see the notes after them.", "structure": {"cell": {"a": 3.81, "c": 6.858}, "sites": [["Ba", "2a", 0, 0, 0], ["O", "4e", 0, 0, 0.3921]], "relaxed_in": "r²SCAN", "starting_structure": "a measured one from the Crystallography Open Database"}, "values": {"formation_energy_with_its_atom_put_in_its_element_eV": 7.58, "the_same_with_no_atom_moved_eV": 8.27, "element_as": "bcc Ba (space group Im-3m)", "change_of_net_moment_muB": 2.0}, "ground_state": {"method": "r²SCAN", "program": "dft", "energy_above_hull_meV_per_atom": 0, "magnetic_order": "none"}, "notes_on_the_results": {"notes": ["Relaxing moves the nearest atoms: 10 O by 0.13 Å outwards on average.", "The crystal's gap in r²SCAN is 2.69 eV, and the vacancy leaves 2.0 empty states about 0.2 eV above the valence band. Its filled levels lie up to about 0.2 eV above the valence band.", "Many real oxides, nitrides and halides trap a hole on one or two anions beside a cation's vacancy, and a functional without exact exchange tends to spread it. So such a vacancy's empty levels may lie much deeper in the gap, and nothing here shows that it is a shallow acceptor.", "A learned potential (PET-OMat) gave DFT its first guess. It also pushed the atoms around this vacancy to look for other minima, and the lowest that it reached in that way led DFT to the same energy as another starting structure. Two further starting structures for DFT had a new bond between two of the vacancy's anions. Those gave no clearly lower form.", "The remaining notes are on the crystal's structure and ground state.", "Learned potentials relaxed some other structures of this formula and put them higher, and DFT didn't calculate them, so one may still be lower."]}, "run_times": {"this_property": ["The learned potential PET-OMat, relaxations of a supercell with a vacancy (59 atoms, 1 defect position): 1.9 min on 16 vCPUs (AMD EPYC).", "r²SCAN relaxation in a fixed cell, 9 runs (2×2×2 k-mesh): from 15 s (59 atoms, 5 steps) to 97 s (59 atoms, spin-polarised, 9 steps) on 16 vCPUs (AMD EPYC), summing to 8.0 min.", "r²SCAN single point, 19 runs (59 atoms, spin-polarised): from 18 s to 54 s (both of those: 2×2×2 k-mesh) on 16 vCPUs (AMD EPYC), summing to 11 min.", "r²SCAN single point, 2 runs (3 atoms): 5 s (160 k-points) and 5 s (320 k-points) on 4 vCPUs (AMD EPYC).", "Together these used 5.7 vCPU-hours.", "Its runs, timed or not, include those on the perfect crystal, but not any shared ones behind its element's energy."]}}